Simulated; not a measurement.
{"formula": "CaFeZnP", "space_group": "P4/nmm", "property": "magnetic ground state among collinear orders", "method": {"name": "r²SCAN", "program": "dft", "known_error": "On metals of V to Ni other than oxides and halides in our tests, it told rightly whether a magnet has a net moment or is an antiferromagnet in 82 of 96, made strong magnets' net moments 14% too large on average, and gave moments to 13 of 22 that have no magnetic order. Its competing phases and elements may have used any of our builds. Put on one zero, their energies agreed within 0.13 meV per atom in nine of ten, but about one magnetic run in fifty ended in another state."}, "notes": ["The moments are spins alone, and a site's is that within a sphere whose radius is about 0.4 of its atom's shortest bond.", "r²SCAN puts the magnetic metals Cr, Fe and Co too low in energy beside many of their compounds, so one that has been made can seem unstable, most of all where that element is among its competing phases.", "Plain r²SCAN's moments in the antiferromagnetic metals that we tested were about right where the measured ones are large, but 1 to 2 μB too high where those are about 2 μB or less. Plain r²SCAN also gives moments, small or large, to many metals that have no magnetic order.", "In square sheets of Fe in tetrahedra, r²SCAN gives moments that are too large, and often a gap. Real crystals with such sheets are mostly metals, with smaller moments or, as in FeSe and LiFeAs, no magnetic order."], "caution": "Some of these results are doubtful; see the notes after them.", "structure": {"origin_choice": 2, "cell": {"a": 3.725, "c": 10.863}, "sites": [["Ca", "2c", 0.25, 0.25, 0.2467], ["Fe", "2a", 0.75, 0.25, 0], ["Zn", "2b", 0.75, 0.25, 0.5], ["P", "2c", 0.25, 0.25, 0.8778]], "relaxed_in": "r²SCAN", "starting_structure": "a calculated one from the Alexandria database"}, "values": {"magnetic_order": "antiferromagnetic", "kind_of_order_is_decided_in_this_method": true, "net_moment_μB_per_formula_unit": 0.0, "site_moments_μB": {"Fe": [2.29, -2.29]}, "list_of_orders": [{"order": "the ground state's order (spins opposed in half of the Fe–Fe pairs at 2.63 Å, all at 3.73 Å and none at 10.86 Å)", "energy_meV_per_magnetic_atom": -183}, {"order": "spins opposed in half of the Fe–Fe pairs at 2.63 Å, all at 3.73 Å and all at 10.86 Å", "energy_meV_per_magnetic_atom": -180}, {"order": "spins opposed in half of the Fe–Fe pairs at 2.63 Å, half at 3.73 Å and all at 10.86 Å", "energy_meV_per_magnetic_atom": -79}, {"order": "spins opposed in all of the Fe–Fe pairs at 2.63 Å, none at 3.73 Å and none at 10.86 Å", "energy_meV_per_magnetic_atom": -21}, {"order": "parallel spins", "energy_meV_per_magnetic_atom": 0}]}, "ground_state": {"method": "r²SCAN", "program": "dft", "energy_above_hull_meV_per_atom": 192}, "notes_on_the_results": {"notes": ["By their coarse meshes of k-points, the list's energies can be several meV off.", "Spins are opposed in half of the Fe–Fe pairs at 2.63 Å and in all at 3.73 Å. The spins form alternating (110) layers, 2.6 Å apart.", "This is the lowest state found from 23 collinear starts. The list's distances and energies, per Fe, are from rougher runs with fewer k-points, on one structure close to the final one. With the two compared states relaxed and with the full k-points, this state lies 94 meV per Fe below parallel spins. The list leaves out further states, from −4.2 up.", "In its magnetic order, a distortion strains the crystal by up to 1.2%, which is averaged out in the structure that is given."]}}